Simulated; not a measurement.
{"formula": "Y2RhP", "space_group": "Amm2", "property": "plasma frequency and Fermi velocity", "method": {"name": "r²SCAN", "program": "The DFT code and BoltzTraP2 26.3.1", "known_error": "In our tests on 28 metals, its plasma frequencies missed the measured ones by 13% in the median and were mostly too high, most of all in the magnets Fe and FeSn, at 1.7 and 2.6 times the measured."}, "notes": ["BoltzTraP2 interpolated the bands from 2800 irreducible k-points. The sums over the Fermi surface are at 300 K, without spin–orbit coupling. The plasma frequency is Drude's, unscreened. All electrons are taken to have one mean free path λ, which isn't calculated. Correlations that make electrons heavier are left out."], "caution": "Some of these results are doubtful; see the notes after them.", "values": {"plasma_frequency_eV": 1.15, "rms_fermi_velocity_1e5_m_per_s": 2.72, "resistivity_times_mean_free_path_1e-16_ohm_m2": 113, "lowest_plasma_frequency_eV": 0.66, "highest_plasma_frequency_eV": 1.37, "resistivity_times_mean_free_path_along_best_axis_1e-16_ohm_m2": 75.2, "resistivity_times_mean_free_path_along_worst_axis_1e-16_ohm_m2": 273}, "structure": {"cell": {"a": 4.175, "b": 3.812, "c": 10.547}, "sites": [["Y", "2a", 0, 0, 0], ["Y", "2b", 0.5, 0, 0.2764], ["Rh", "2a", 0, 0, 0.7212], ["P", "2b", 0.5, 0, 0.5586]], "relaxed_in": "r²SCAN", "starting_structure": "a calculated one from the Alexandria database"}, "ground_state": {"method": "r²SCAN", "program": "dft", "energy_above_hull_meV_per_atom": 95, "magnetic_order": "none"}, "notes_on_the_results": {"notes": ["The plasma frequency is 1.37 eV along a, 1.28 along b and 0.66 along c, with a root mean square of 1.15. On their own k-mesh, these sums have 0.14 states per eV and atom at the Fermi level.", "The resistivity times λ is 75.2 × 10⁻¹⁶ Ω m² along a, 104 along b and 273 along c, with a harmonic mean of 113.", "In this method it has few carriers, whose number rests on a slight overlap of the bands, so these figures are only rough.", "The remaining notes are on the crystal's structure and ground state.", "The ground state's bands, in r²SCAN, touch or overlap only slightly, and that functional can close a real gap."]}, "run_times": {"this_property": ["r²SCAN single point with band energies, 5 runs (4 atoms, 560 k-points): from 17 s (bands at 156 k-points) to 29 s (bands at 320 k-points) on 4 vCPUs (Intel Xeon), summing to 1.9 min.", "r²SCAN single point with band energies, 2 runs (4 atoms, 560 k-points): 10 s (bands at 1,026 k-points) and 11 s (bands at 2,800 k-points) on 16 vCPUs.", "BoltzTraP2, band interpolation and Boltzmann transport, 4 runs (4 atoms, 3 bands): from 3 s (156 irreducible k-points) to 39 s (2,800 irreducible k-points) on 4 vCPUs (Intel Xeon), summing to 51 s.", "Together these used 17 vCPU-minutes."]}}